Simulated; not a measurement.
{"formula": "CaYCuSe3", "space_group": "P2_1/m", "property": "orbital make-up of the electronic states", "method": {"name": "r²SCAN, with Löwdin's projections of the states", "program": "our DFT code", "known_error": "In our tests on 61 crystals, our DFT code and VASP agreed within 0.05 eV on a centre and 1 point on a share nine times in ten, but another choice of orbitals often changes a share by 10 to 60% of itself, and typically moves a centre by 0.1 eV, or by 0.3 for an early metal's d and 0.7 for a metal's p."}, "notes": ["Our DFT code projects the states on free atoms' orbitals, made orthogonal by Löwdin's method, and our own script averages over energy, so counts and shares are approximate.", "A shell's centre is the mean energy of the middle 80% of its filled states, over all its element's atoms, and its marks are the means around their 10% and 90% points. Its count includes its share of the bonds, so a formally empty shell has one too.", "Energies are from the valence-band top, and states are counted down to −12 eV, or −17 for Y 4d and Se 4p. A shell may have gaps between its marks, so its centre is a mean and needn't be a level. Weight in a distant band can pull a mark far out, and the centre too.", "The shares of the highest filled and the lowest empty state are means over any states that are degenerate with them. Those within 0.3 eV can differ, since a flatter band nearby can outweigh that state.", "The rest of the states lies in shells that aren't named, such as most elements' outer s, or in no orbital, as between the atoms. Most metals' empty p shells aren't projected on, so their neighbours' counts and shares take in part of that weight.", "The empty d shell of Ca is projected on for the shares, and not for the counts.", "The d shells of Ca and Y are wide enough to take in part of the neighbours' states, so their weight in the filled states can be too high.", "These states are calculated without spin–orbit coupling, which would split Se 4p.", "The remaining notes are on the crystal's structure and ground state.", "r²SCAN puts Cu's and Ag's filled d levels too high, so such a compound's gap is typically 0.6 to 1.1 eV too narrow, and can close."], "caution": "The crystal's structure or ground state is in some doubt; see the notes after the results.", "values": {"filled_shells": {"Y 4d": {"electrons_per_atom": 1.9, "centre_eV": null, "lower_mark_eV": null, "upper_mark_eV": -1.5}, "Cu 3d": {"electrons_per_atom": 9.8, "centre_eV": -2.12, "lower_mark_eV": -3.7, "upper_mark_eV": -0.9}, "Se 4p": {"electrons_per_atom": 5.0, "centre_eV": -3.07, "lower_mark_eV": -4.7, "upper_mark_eV": -1.2}}, "shares_within_0.3_eV_of_the_valence_band_top_percent": {"Se 4p": 49, "Cu 3d": 43, "Ca 3d": 4, "Y 4d": 3, "the rest": 2}, "shares_within_0.3_eV_of_the_conduction_band_bottom_percent": {"Y 4d": 63, "Ca 3d": 22, "Se 4p": 8, "Cu 3d": 2, "the rest": 6}, "shares_of_the_highest_filled_state_percent": {"Se 4p": 53, "Cu 3d": 41, "Ca 3d": 3, "Y 4d": 2, "the rest": 1}, "shares_of_the_lowest_empty_state_percent": {"Y 4d": 63, "Ca 3d": 24, "Se 4p": 5, "Cu 3d": 1, "the rest": 5}}, "structure": {"cell": {"a": 8.256, "b": 3.987, "c": 8.957, "beta": 102.48}, "sites": [["Ca", "2e", 0.1859, 0.25, 0.2442], ["Y", "2e", 0.6741, 0.25, 0.1715], ["Cu", "2e", 0.0792, 0.25, 0.5801], ["Se", "2e", 0.0904, 0.25, 0.8587], ["Se", "2e", 0.5759, 0.25, 0.8383], ["Se", "2e", 0.7695, 0.25, 0.4923]], "relaxed_in": "r²SCAN", "starting_structure": "a calculated one from the Alexandria database"}, "ground_state": {"method": "r²SCAN", "program": "our DFT code", "energy_above_hull_meV_per_atom": 6, "magnetic_order": "none"}, "notes_on_the_results": {"notes": ["Part of Y 4d lies far down, among the s bands, which pull its lower mark down to −11.8 eV, and can pull its centre too, which comes out at −3.90 eV, so neither is given as a value.", "The remaining notes are on the crystal's structure and ground state.", "The crystal lies 6 meV per atom above another structure of this formula, one from OQMD in space group Pnma."]}, "run_times": {"this_property": ["Our DFT code, r²SCAN single point with density of states, 2 runs (12 atoms, 128 k-points, 686-point k-mesh for the density of states): 40 s each on 16 vCPUs (AMD EPYC).", "Of these, the runs added for the analysis of the shells (methods run: r²SCAN) used 11 vCPU-minutes.", "Of these, the runs added for the analysis of the band edges (methods run: r²SCAN) used 11 vCPU-minutes.", "A calculation may also rest on runs that weren't added for it."]}}